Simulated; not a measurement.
{"formula": "YFeIn4", "space_group": "Cmcm", "property": "orbital make-up of the electronic states", "method": {"name": "r²SCAN, with Löwdin's projections of the states", "program": "our DFT code", "known_error": "In our tests on 61 crystals, our DFT code and VASP agreed within 0.05 eV on a centre and 1 point on a share nine times in ten, but another choice of orbitals often changes a share by 10 to 60% of itself, and typically moves a centre by 0.1 eV, or by 0.3 for an early metal's d and 0.7 for a metal's p."}, "notes": ["Our DFT code projects the states on free atoms' orbitals, made orthogonal by Löwdin's method, and our own script averages over energy, so counts and shares are approximate.", "A shell's centre is the mean energy of the middle 80% of its filled states, over all its element's atoms, and its marks are the means around their 10% and 90% points. Its count includes its share of the bonds, so a formally empty shell has one too.", "Energies are from the Fermi level, and states are counted down to −12 eV, or −17 for Y 4d, In 5s and In 5p. A shell may have gaps between its marks, so its centre is a mean and needn't be a level. Weight in a distant band can pull a mark far out, and the centre too.", "Densities of states are of both spins, and are converged to about 5%, except beside narrow peaks and in dips. Those at the Fermi level are averaged over about 0.1 eV, so beside a steep edge they take in its tail.", "The rest of the states lies in shells that aren't named, such as most elements' outer s, or in no orbital, as between the atoms. Most metals' empty p shells aren't projected on, so their neighbours' counts and shares take in part of that weight.", "The d shell of Y is wide enough to take in part of the neighbours' states, so its weight in the filled states and at the Fermi level can be too high.", "These states are calculated without spin–orbit coupling, which would split In 5p.", "The remaining notes are on the crystal's structure and ground state.", "r²SCAN puts the magnetic metals Cr, Fe and Co too low in energy beside many of their compounds, so one that has been made can seem unstable, most of all where that element is among its competing phases.", "r²SCAN can give a metal moments that are too large, or that the real one lacks, and can choose the wrong order."], "structure": {"cell": {"a": 4.347, "b": 16.634, "c": 7.51}, "sites": [["Y", "4c", 0, 0.3718, 0.25], ["Fe", "4c", 0, 0.7285, 0.25], ["In", "4a", 0, 0, 0], ["In", "4c", 0, 0.5687, 0.25], ["In", "8f", 0, 0.1842, 0.0478]], "relaxed_in": "r²SCAN", "starting_structure": "a guess, made by putting other elements into a known structure and scaling its cell"}, "values": {"filled_shells": {"Y 4d": {"electrons_per_atom": 2.1, "centre_eV": -2.11, "lower_mark_eV": -6.0, "upper_mark_eV": -0.4}, "Fe 3d": {"electrons_per_atom": 6.8, "centre_eV": -2.22, "lower_mark_eV": -3.6, "upper_mark_eV": -0.5}, "In 5s": {"electrons_per_atom": 1.1, "centre_eV": -5.68, "lower_mark_eV": -8.9, "upper_mark_eV": -1.8}, "In 5p": {"electrons_per_atom": 2.1, "centre_eV": -3.28, "lower_mark_eV": -7.5, "upper_mark_eV": -0.8}}, "states_at_the_fermi_level_per_eV_per_atom": 0.49, "mean_states_per_eV_per_atom_in_ranges_from_the_fermi_level": {"−1.5 to 0 eV": 0.61, "−0.3 to 0 eV": 0.53, "0 to 0.3 eV": 0.46, "0 to 1.5 eV": 0.49}, "shares_at_the_fermi_level_percent": {"Fe 3d": 35, "In 5p": 33, "Y 4d": 19, "In 5s": 8, "the rest": 4}, "states_at_the_fermi_level_per_eV_per_atom_of_its_element": {"Y 4d": 0.56, "Fe 3d": 1.04, "In 5s": 0.06, "In 5p": 0.25}}, "ground_state": {"method": "r²SCAN", "program": "our DFT code", "energy_above_hull_meV_per_atom": 147, "magnetic_order": "antiferromagnetic"}, "notes_on_the_results": {"notes": ["Within 1.5 eV of the Fermi level the density of states, per eV and atom and averaged over about 0.1 eV, is highest (0.81) at −0.55 eV. Within 1.5 eV of the Fermi level it is lowest (0.38) at +0.65 eV."]}, "run_times": {"this_property": ["Our DFT code, r²SCAN single point with density of states (24 atoms, 120 k-points, 540-point k-mesh for the density of states, spin-polarised): 4.9 min on 16 vCPUs (AMD EPYC)."]}}